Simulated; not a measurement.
{"formula": "Mn3O4F2", "space_group": "C2/m", "property": "band gap and magnetic moments under pressure", "method": {"name": "r²SCAN+U (U = 1.7 eV on Mn), from cells of slightly less and more volume with the shape and atoms relaxed, at 0 K", "program": "dft", "known_error": "In our tests of r²SCAN on nine mostly stiff crystals without moments, the gap's dE/d ln V was on average 1.0 eV from the measured one and its dE/dP 7 meV per GPa, though a soft crystal's error per GPa can be many times that, and those tests say nothing of a magnet's slopes."}, "notes": ["The remaining notes are on the crystal's structure and ground state.", "In our tests on oxides, the gap in r²SCAN with a U missed measured ones by 0.5 eV on average, and was about as often too wide as too narrow.", "r²SCAN+U can choose the wrong magnetic order, or give one to a crystal that really has none."], "caution": "Some of these results are doubtful; see the notes after them.", "structure": {"cell": {"a": 6.67, "b": 6.202, "c": 8.919, "beta": 90.74}, "sites": [["Mn", "2a", 0, 0, 0], ["Mn", "2d", 0, 0.5, 0.5], ["Mn", "4i", 0.0091, 0, 0.6762], ["Mn", "4i", 0.4765, 0, 0.8341], ["O", "4g", 0, 0.3073, 0], ["O", "4i", 0.1905, 0, 0.8386], ["O", "8j", 0.0134, 0.3054, 0.3296], ["F", "4i", 0.1862, 0, 0.4866], ["F", "4i", 0.2314, 0, 0.1672]], "relaxed_in": "r²SCAN+U (U = 1.7 eV on Mn)", "starting_structure": "a calculated one from the Materials Project"}, "values": {"gap_slope_with_pressure_meV_per_GPa": null, "gap_slope_with_log_volume_eV": null, "least_direct_gap_slope_with_log_volume_eV": null, "log_moment_slope_with_log_volume": 0.34, "hydrostatic_bulk_modulus_GPa": 186}, "ground_state": {"method": "r²SCAN+U", "program": "dft", "energy_above_hull_meV_per_atom": 40, "band_gap_eV": 0.6, "magnetic_order": "ferrimagnetic"}, "notes_on_the_results": {"notes": ["With 2% less and more volume (steps of 0.02 in ln V), and the shape and atoms relaxed, in the same magnetic order, the pressure changes by +3.90 and −3.53 GPa, which is a bulk modulus of 186 GPa. Each 1% of volume changes a by 0.43%, b by 0.33% and c by 0.25%, and the angles too.", "The r²SCAN+U gap changes by +49 meV when squeezed and by −86 meV when stretched. Those make no single slope. The squeezed side alone gives a dE/d ln V of −2.47 eV and the stretched side −4.30, and neither counts as a result.", "The least direct gap changes by +27 meV when squeezed and by −77 meV when stretched. Those make no single slope. The squeezed side alone gives a dE/d ln V of −1.33 eV and the stretched side −3.87, and neither counts as a result.", "The integral of the spin density's size, which is 1.28 μB per atom, changes by −0.66% when squeezed and by +0.70% when stretched, so d ln m/d ln V is 0.34. The net moment doesn't change."]}, "run_times": {"this_property": ["r²SCAN+U relaxation in a fixed cell, 7 runs (18 atoms, 192 k-points, spin-polarised): from 36 s (1 step) to 77 s (5 steps) on 16 vCPUs (Intel Xeon), summing to 6.0 min.", "r²SCAN+U single point with band energies, 3 runs (18 atoms, 192 k-points, bands at 55 k-points, spin-polarised): 11 to 32 s each on 16 vCPUs, summing to 74 s.", "Together these used 1.9 vCPU-hours."]}}